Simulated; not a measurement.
{"series": "Mo adatoms at steps of Pd", "what_changes": "the step", "about": "These values are gathered from the members' own records, and the series may have further members that aren't given here. A pair of members is compared in the methods that have both. The methods disagree on it if two put it in opposite orders, each by more than any stated margin, and it's otherwise too close to tell if one is within that margin. Signs are counted likewise. A percentage is null where the mean size is within the margin. Agreement between methods doesn't show that they're right.", "quantities": [{"quantity": "barrier for hopping along the step's foot, in eV", "methods_and_checks": ["Plane-wave PAW in the DFT code. Sites and paths were searched on a learned potential that was corrected to each member's first method, and were converged in every semilocal one, while any hybrid's values are single points. The steps lie only four to six rows apart, and wider terraces weren't tried. That, the slab's thinness and its k-mesh can each move a small value by a large part of itself. A barrier for hopping is the highest saddle on the lowest route that was found from the adatom's lowest site to a copy of it, less that site's energy. Against 5 measured barriers along steps, r²SCAN+rVV10's median error is 35% (0.27 eV), and against 10 measured Ehrlich–Schwoebel barriers it is 0.15 eV (120% of their mean size), with 0.68 eV the worst. PBEsol's are 39% and 136%, and RPBE's 30% and 98%. Always guessing the median measured value would err by 18% and 0.05 eV (44%), so both miss our marks. It was noticed afterwards that one measured descent probably counts from a trap at the step's brink. Counted so, r²SCAN+rVV10's median error falls to 0.10 eV (85%), which still misses. Real steps have kinks, at which descent can be easier."], "members": [{"member": "a B step (with a triangular microfacet) of Pd(111)", "note": "Its own record lists a doubt, and the adatom is only metastable on the surface.", "PBEsol": 0.387, "r²SCAN+rVV10": 0.438, "RPBE": 0.214}, {"member": "an A step (with a square microfacet) of Pd(111)", "note": "Its own record lists a doubt, and the adatom is only metastable on the surface.", "PBEsol": 0.883, "r²SCAN+rVV10": 0.746, "RPBE": 0.796}], "agreement": {"margin": 0.02, "all methods": {"on_each_member's_sign": {"agree": 2, "disagree": 0}, "on_each_pair's_order": {"agree": 1, "disagree": 0}}, "r²SCAN+rVV10 against PBEsol": {"on_each_member's_sign": {"agree": 2, "disagree": 0}, "on_each_pair's_order": {"agree": 1, "disagree": 0}, "mean_difference": -0.043, "mean_absolute_difference_as_percent_of_the_mean_size": 14.8, "mean_absolute_difference_in_changes_between_members_as_percent_of_their_mean_size": 37.9}, "RPBE against PBEsol": {"on_each_member's_sign": {"agree": 2, "disagree": 0}, "on_each_pair's_order": {"agree": 1, "disagree": 0}, "mean_difference": -0.13, "mean_absolute_difference_as_percent_of_the_mean_size": 20.5, "mean_absolute_difference_in_changes_between_members_as_percent_of_their_mean_size": 17.3}}}, {"quantity": "Ehrlich–Schwoebel barrier, by a hop, in eV", "methods_and_checks": ["Plane-wave PAW in the DFT code. Sites and paths were searched on a learned potential that was corrected to each member's first method, and were converged in every semilocal one, while any hybrid's values are single points. The steps lie only four to six rows apart, and wider terraces weren't tried. That, the slab's thinness and its k-mesh can each move a small value by a large part of itself. An Ehrlich–Schwoebel barrier is the descent's saddle less that of the terrace's hop. Against 5 measured barriers along steps, r²SCAN+rVV10's median error is 35% (0.27 eV), and against 10 measured Ehrlich–Schwoebel barriers it is 0.15 eV (120% of their mean size), with 0.68 eV the worst. PBEsol's are 39% and 136%, and RPBE's 30% and 98%. Always guessing the median measured value would err by 18% and 0.05 eV (44%), so both miss our marks. It was noticed afterwards that one measured descent probably counts from a trap at the step's brink. Counted so, r²SCAN+rVV10's median error falls to 0.10 eV (85%), which still misses. Real steps have kinks, at which descent can be easier."], "members": [{"member": "a B step (with a triangular microfacet) of Pd(111)", "note": "Its own record lists a doubt, and the adatom is only metastable on the surface.", "PBEsol": 1.124, "r²SCAN+rVV10": 0.688, "RPBE": 0.832}, {"member": "an A step (with a square microfacet) of Pd(111)", "note": "Its own record lists a doubt, and the adatom is only metastable on the surface.", "PBEsol": 1.202, "r²SCAN+rVV10": 0.733, "RPBE": 0.901}], "agreement": {"margin": 0.02, "all methods": {"on_each_member's_sign": {"agree": 2, "disagree": 0}, "on_each_pair's_order": {"agree": 1, "disagree": 0}}, "r²SCAN+rVV10 against PBEsol": {"on_each_member's_sign": {"agree": 2, "disagree": 0}, "on_each_pair's_order": {"agree": 1, "disagree": 0}, "mean_difference": -0.453, "mean_absolute_difference_as_percent_of_the_mean_size": 38.9, "mean_absolute_difference_in_changes_between_members_as_percent_of_their_mean_size": 42.3}, "RPBE against PBEsol": {"on_each_member's_sign": {"agree": 2, "disagree": 0}, "on_each_pair's_order": {"agree": 1, "disagree": 0}, "mean_difference": -0.297, "mean_absolute_difference_as_percent_of_the_mean_size": 25.5, "mean_absolute_difference_in_changes_between_members_as_percent_of_their_mean_size": 11.5}}}, {"quantity": "Ehrlich–Schwoebel barrier, by exchange, in eV", "methods_and_checks": ["Plane-wave PAW in the DFT code. Sites and paths were searched on a learned potential that was corrected to each member's first method, and were converged in every semilocal one, while any hybrid's values are single points. The steps lie only four to six rows apart, and wider terraces weren't tried. That, the slab's thinness and its k-mesh can each move a small value by a large part of itself. An Ehrlich–Schwoebel barrier is the descent's saddle less that of the terrace's hop. Against 5 measured barriers along steps, r²SCAN+rVV10's median error is 35% (0.27 eV), and against 10 measured Ehrlich–Schwoebel barriers it is 0.15 eV (120% of their mean size), with 0.68 eV the worst. PBEsol's are 39% and 136%, and RPBE's 30% and 98%. Always guessing the median measured value would err by 18% and 0.05 eV (44%), so both miss our marks. It was noticed afterwards that one measured descent probably counts from a trap at the step's brink. Counted so, r²SCAN+rVV10's median error falls to 0.10 eV (85%), which still misses. Real steps have kinks, at which descent can be easier."], "members": [{"member": "a B step (with a triangular microfacet) of Pd(111)", "note": "Its own record lists a doubt, and the adatom is only metastable on the surface.", "PBEsol": 0.089, "r²SCAN+rVV10": -0.051, "RPBE": 0.069}, {"member": "an A step (with a square microfacet) of Pd(111)", "note": "Its own record lists a doubt, and the adatom is only metastable on the surface.", "PBEsol": 0.239, "r²SCAN+rVV10": 0.103, "RPBE": 0.21}], "agreement": {"margin": 0.02, "all methods": {"on_each_member's_sign": {"agree": 1, "disagree": 1}, "on_each_pair's_order": {"agree": 1, "disagree": 0}}, "r²SCAN+rVV10 against PBEsol": {"on_each_member's_sign": {"agree": 1, "disagree": 1}, "on_each_pair's_order": {"agree": 1, "disagree": 0}, "mean_difference": -0.138, "mean_absolute_difference_as_percent_of_the_mean_size": 84.1, "mean_absolute_difference_in_changes_between_members_as_percent_of_their_mean_size": 2.7}, "RPBE against PBEsol": {"on_each_member's_sign": {"agree": 2, "disagree": 0}, "on_each_pair's_order": {"agree": 1, "disagree": 0}, "mean_difference": -0.0245, "mean_absolute_difference_as_percent_of_the_mean_size": 14.9, "mean_absolute_difference_in_changes_between_members_as_percent_of_their_mean_size": 6.0}}}, {"quantity": "energy at the step's foot, from the terrace, in eV", "methods_and_checks": ["Plane-wave PAW in the DFT code. Sites and paths were searched on a learned potential that was corrected to each member's first method, and were converged in every semilocal one, while any hybrid's values are single points. The steps lie only four to six rows apart, and wider terraces weren't tried. That, the slab's thinness and its k-mesh can each move a small value by a large part of itself. It is negative where the step's foot binds the adatom more strongly than the terrace does. It wasn't checked against measurements."], "members": [{"member": "a B step (with a triangular microfacet) of Pd(111)", "note": "Its own record lists a doubt, and the adatom is only metastable on the surface.", "PBEsol": -1.508, "r²SCAN+rVV10": -1.419, "RPBE": -1.236}, {"member": "a close-packed step of Pd(100)", "note": "Its own record lists a doubt, and the adatom is only metastable on the surface.", "PBEsol": -0.495, "r²SCAN+rVV10": -0.514, "RPBE": -0.428}, {"member": "an A step (with a square microfacet) of Pd(111)", "note": "Its own record lists a doubt, and the adatom is only metastable on the surface.", "PBEsol": -1.541, "r²SCAN+rVV10": -1.527, "RPBE": -1.297}], "agreement": {"margin": 0.02, "all methods": {"on_each_member's_sign": {"agree": 3, "disagree": 0}, "on_each_pair's_order": {"agree": 3, "disagree": 0}}, "r²SCAN+rVV10 against PBEsol": {"on_each_member's_sign": {"agree": 3, "disagree": 0}, "on_each_pair's_order": {"agree": 3, "disagree": 0}, "mean_difference": 0.028, "mean_absolute_difference_as_percent_of_the_mean_size": 3.4, "mean_absolute_difference_in_changes_between_members_as_percent_of_their_mean_size": 10.3}, "RPBE against PBEsol": {"on_each_member's_sign": {"agree": 3, "disagree": 0}, "on_each_pair's_order": {"agree": 3, "disagree": 0}, "mean_difference": 0.194, "mean_absolute_difference_as_percent_of_the_mean_size": 16.5, "mean_absolute_difference_in_changes_between_members_as_percent_of_their_mean_size": 19.6}}}, {"quantity": "adsorption energy at the step's foot, in eV", "methods_and_checks": ["Plane-wave PAW in the DFT code. Sites and paths were searched on a learned potential that was corrected to each member's first method, and were converged in every semilocal one, while any hybrid's values are single points. The steps lie only four to six rows apart, and wider terraces weren't tried. That, the slab's thinness and its k-mesh can each move a small value by a large part of itself. An adsorption energy is from the clean slab and the free atom, and is negative where the atom binds. Against 26 measured adsorption energies of metal atoms, nearly all on metals, r²SCAN+rVV10's median error is 26% (0.53 eV; always guessing the measured median gives 15%), and it binds too strongly in 21. That misses our mark of 10%."], "members": [{"member": "a B step (with a triangular microfacet) of Pd(111)", "note": "Its own record lists a doubt, and the adatom is only metastable on the surface.", "PBEsol": -6.085, "r²SCAN+rVV10": -4.775, "RPBE": -4.45}, {"member": "a close-packed step of Pd(100)", "note": "Its own record lists a doubt, and the adatom is only metastable on the surface.", "PBEsol": -6.207, "r²SCAN+rVV10": -4.996, "RPBE": -4.634}, {"member": "an A step (with a square microfacet) of Pd(111)", "note": "Its own record lists a doubt, and the adatom is only metastable on the surface.", "PBEsol": -6.186, "r²SCAN+rVV10": -4.936, "RPBE": -4.596}], "agreement": {"margin": 0.02, "all methods": {"on_each_member's_sign": {"agree": 3, "disagree": 0}, "on_each_pair's_order": {"agree": 3, "disagree": 0}}, "r²SCAN+rVV10 against PBEsol": {"on_each_member's_sign": {"agree": 3, "disagree": 0}, "on_each_pair's_order": {"agree": 3, "disagree": 0}, "mean_difference": 1.26, "mean_absolute_difference_as_percent_of_the_mean_size": 20.4, "mean_absolute_difference_in_changes_between_members_as_percent_of_their_mean_size": 81.1}, "RPBE against PBEsol": {"on_each_member's_sign": {"agree": 3, "disagree": 0}, "on_each_pair's_order": {"agree": 3, "disagree": 0}, "mean_difference": 1.6, "mean_absolute_difference_as_percent_of_the_mean_size": 26.0, "mean_absolute_difference_in_changes_between_members_as_percent_of_their_mean_size": 50.8}}}]}